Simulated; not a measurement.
{"material": "amorphous Al₀.₉Sn₀.₁O₀.₉₄N₀.₄ on GaN", "family": "amorphous insulators on GaN and silicon carbide", "design": {"channel": "GaN", "host": "Al", "guest": "Sn", "share": 0.1, "nitrogen": 0.3}, "what": "one periodic stack of amorphous Al₀.₉Sn₀.₁O₀.₉₄N₀.₄ and GaN(0001), with two interfaces", "formula": "Al52Ga120Sn6H18N146O60", "method": "Quenched from the melt with the learned potential PET-MAD, and partly relaxed in r²SCAN with the channel's inner planes held. The barriers use this stack's line-up, HSE06 edges for the channel, and dielectric-dependent PBE0 edges for the vibrating glass. The channel is two mirrored halves, whose backs are capped with hydrogen and face each other across a gap.", "check_against_measurements": {"summary": "Barriers for holes were compared with 18 photoemission values from three groups, mostly of simple oxides on GaN. A change of insulator within one group's values was 0.63 eV off, against 1.03 eV for predicting no change, but among the metal oxides alone it was hardly better than predicting no change. Barriers for electrons failed the same check (1.6 eV off, no better than no change), and oxynitrides, the interface's own dipole and the other properties are unchecked.", "properties": {"barrier for holes": {"bar": "missed, with an error in a change of 0.63 eV, where 0.5 was allowed and predicting no change gives 1.03", "least_change_taken_as_resolved": "0.65 eV"}}, "failed": {"barrier for electrons": "an error in a change of 1.63 eV, against a bar of 0.50 and 1.60 for predicting no change"}}, "known_limit": "Against 12 measured cases on GaN and SiC, ten of this method's conduction edges were within about 0.8 eV, as often high as low. MgO's was about 3 eV too low, and that of an oxide of Al and Ti 1.5 eV too high. So a change in the barrier for electrons between insulators was no better than predicting none.", "caveats": ["By our own rule, a cell is partly crystallised if its cations' strongest Bragg peak is over half a perfect crystal's. Glassy ones have 0.15 to 0.4 of it, and some lie between.", "The hybrid's gaps of these glasses can miss those of real films by about 2 eV either way. Silica's is 9.9 eV against a measured 8.9 (Afanas'ev and Stesmans, 2000), and MgO's barriers on GaN are 2.3 eV for holes and 0.1 for electrons, against a measured 1.2 and 2.8 (Supardan and colleagues, 2019)."], "against_photoemission": "This very pair wasn't compared. In the check's Al₂O₃ on GaN, the insulator's conduction edge over the channel's valence edge is 0.13 eV above the median of 3 series of measurements (whose values span 0.8 eV), and the barrier for holes is within 0.1 eV of the median of 2 series of measurements (whose values span 0.8 eV). Nitrogen moves the valence edge, and this design may miss by another amount.", "quench_ps": 13.8, "partly_crystallised": false, "strongest_bragg_peak_of_the_cations": 0.142, "barriers_ev": {"electrons": 0.186, "holes": 1.055}, "r2scan_gap_at_one_k_point_ev": 0.077, "largest_force_left_ev_angstrom": 0.062, "structure_from_learned_potential": {"lattice_angstrom": [[9.567, 5.524, 0.0], [-9.567, 5.524, 0.0], [0.0, 0.0, 47.474]], "sites_fractional": [["Ga", 0.0041, 0.5042, 0.5886], ["Ga", 0.1694, 0.8304, 0.5937], ["Ga", 0.0037, 0.9992, 0.5952], ["Ga", 0.1631, 0.3309, 0.5907], ["Ga", 0.3322, 0.6773, 0.5921], ["Ga", 0.3365, 0.1612, 0.5905], ["Ga", 0.4896, 0.4922, 0.5916], ["Ga", 0.6689, 0.8351, 0.5905], ["Ga", 0.5025, 0.0018, 0.5927], ["Ga", 0.6676, 0.3427, 0.5913], ["Ga", 0.8384, 0.6728, 0.5893], ["Ga", 0.8322, 0.1739, 0.5945], ["N", 0.1625, 0.6638, 0.5744], ["N", 0.3355, 0.9958, 0.5772], ["N", 0.1686, 0.1647, 0.5787], ["N", 0.329, 0.5024, 0.5782], ["N", 0.503, 0.8365, 0.5774], ["N", 0.4982, 0.3338, 0.5766], ["N", 0.6605, 0.6625, 0.5782], ["N", 0.8384, 0.0056, 0.5798], ["N", 0.6667, 0.1715, 0.5787], ["N", 0.8353, 0.5033, 0.5763], ["N", 0.0063, 0.8404, 0.5775], ["N", 0.9973, 0.3312, 0.5772], ["Ga", 0.1663, 0.667, 0.5353], ["Ga", 0.3334, 0.9982, 0.5369], ["Ga", 0.1666, 0.1653, 0.5373], ["Ga", 0.3326, 0.5008, 0.5371], ["Ga", 0.4996, 0.8337, 0.5368], ["Ga", 0.4999, 0.3334, 0.5362], ["Ga", 0.6652, 0.6656, 0.5369], ["Ga", 0.8354, 0.0018, 0.5379], ["Ga", 0.6666, 0.1669, 0.5374], ["Ga", 0.8337, 0.5003, 0.536], ["Ga", 0.0025, 0.8355, 0.537], ["Ga", 0.9992, 0.3327, 0.5366], ["N", 0.0, 0.5, 0.5228], ["N", 0.1667, 0.8333, 0.5228], ["N", 0.0, 0.0, 0.5228], ["N", 0.1667, 0.3333, 0.5228], ["N", 0.3333, 0.6667, 0.5228], ["N", 0.3333, 0.1667, 0.5228], ["N", 0.5, 0.5, 0.5228], ["N", 0.6667, 0.8333, 0.5228], ["N", 0.5, 0.0, 0.5228], ["N", 0.6667, 0.3333, 0.5228], ["N", 0.8333, 0.6667, 0.5228], ["N", 0.8333, 0.1667, 0.5228], ["Ga", 0.0, 0.5, 0.4816], ["Ga", 0.1667, 0.8333, 0.4816], ["Ga", 0.0, 0.0, 0.4816], ["Ga", 0.1667, 0.3333, 0.4816], ["Ga", 0.3333, 0.6667, 0.4816], ["Ga", 0.3333, 0.1667, 0.4816], ["Ga", 0.5, 0.5, 0.4816], ["Ga", 0.6667, 0.8333, 0.4816], ["Ga", 0.5, 0.0, 0.4816], ["Ga", 0.6667, 0.3333, 0.4816], ["Ga", 0.8333, 0.6667, 0.4816], ["Ga", 0.8333, 0.1667, 0.4816], ["N", 0.1667, 0.6667, 0.4681], ["N", 0.3333, 1.0, 0.4681], ["N", 0.1667, 0.1667, 0.4681], ["N", 0.3333, 0.5, 0.4681], ["N", 0.5, 0.8333, 0.4681], ["N", 0.5, 0.3333, 0.4681], ["N", 0.6667, 0.6667, 0.4681], ["N", 0.8333, 1.0, 0.4681], ["N", 0.6667, 0.1667, 0.4681], ["N", 0.8333, 0.5, 0.4681], ["N", 0.0, 0.8333, 0.4681], ["N", 1.0, 0.3333, 0.4681], ["Ga", 0.1667, 0.6667, 0.4269], ["Ga", 0.3333, 1.0, 0.4269], ["Ga", 0.1667, 0.1667, 0.4269], ["Ga", 0.3333, 0.5, 0.4269], ["Ga", 0.5, 0.8333, 0.4269], ["Ga", 0.5, 0.3333, 0.4269], ["Ga", 0.6667, 0.6667, 0.4269], ["Ga", 0.8333, 1.0, 0.4269], ["Ga", 0.6667, 0.1667, 0.4269], ["Ga", 0.8333, 0.5, 0.4269], ["Ga", 0.0, 0.8333, 0.4269], ["Ga", 1.0, 0.3333, 0.4269], ["N", 0.0, 0.5, 0.4134], ["N", 0.1667, 0.8333, 0.4134], ["N", 0.0, 0.0, 0.4134], ["N", 0.1667, 0.3333, 0.4134], ["N", 0.3333, 0.6667, 0.4134], ["N", 0.3333, 0.1667, 0.4134], ["N", 0.5, 0.5, 0.4134], ["N", 0.6667, 0.8333, 0.4134], ["N", 0.5, 0.0, 0.4134], ["N", 0.6667, 0.3333, 0.4134], ["N", 0.8333, 0.6667, 0.4134], ["N", 0.8333, 0.1667, 0.4134], ["Ga", 0.0, 0.5, 0.3722], ["Ga", 0.1667, 0.8333, 0.3722], ["Ga", 0.0, 0.0, 0.3722], ["Ga", 0.1667, 0.3333, 0.3722], ["Ga", 0.3333, 0.6667, 0.3722], ["Ga", 0.3333, 0.1667, 0.3722], ["Ga", 0.5, 0.5, 0.3722], ["Ga", 0.6667, 0.8333, 0.3722], ["Ga", 0.5, 0.0, 0.3722], ["Ga", 0.6667, 0.3333, 0.3722], ["Ga", 0.8333, 0.6667, 0.3722], ["Ga", 0.8333, 0.1667, 0.3722], ["N", 0.1667, 0.6667, 0.3587], ["N", 0.3333, 1.0, 0.3587], ["N", 0.1667, 0.1667, 0.3587], ["N", 0.3333, 0.5, 0.3587], ["N", 0.5, 0.8333, 0.3587], ["N", 0.5, 0.3333, 0.3587], ["N", 0.6667, 0.6667, 0.3587], ["N", 0.8333, 1.0, 0.3587], ["N", 0.6667, 0.1667, 0.3587], ["N", 0.8333, 0.5, 0.3587], ["N", 0.0, 0.8333, 0.3587], ["N", 1.0, 0.3333, 0.3587], ["H", 0.3333, 1.0, 0.3372], ["H", 0.1667, 0.1667, 0.3372], ["H", 0.3333, 0.5, 0.3372], ["H", 0.5, 0.8333, 0.3372], ["H", 0.6667, 0.6667, 0.3372], ["H", 0.6667, 0.1667, 0.3372], ["H", 0.8333, 0.5, 0.3372], ["H", 0.0, 0.8333, 0.3372], ["H", 1.0, 0.3333, 0.3372], ["Ga", 0.9981, 0.5017, 0.0012], ["Ga", 0.1671, 0.8306, 0.0019], ["Ga", 0.9998, 0.9984, 0.9992], ["Ga", 0.1635, 0.3291, 0.9993], ["Ga", 0.3345, 0.6642, 0.0005], ["Ga", 0.3342, 0.1622, 0.0004], ["Ga", 0.5043, 0.4972, 0.9944], ["Ga", 0.6684, 0.8361, 0.9993], ["Ga", 0.5012, 0.9982, 0.0004], ["Ga", 0.6684, 0.3316, 0.0012], ["Ga", 0.8267, 0.6637, 0.0005], ["Ga", 0.8345, 0.1666, 0.0028], ["N", 0.1679, 0.6647, 0.0144], ["N", 0.3315, 0.9975, 0.0146], ["N", 0.1679, 0.1646, 0.0129], ["N", 0.3361, 0.4955, 0.0117], ["N", 0.4988, 0.8303, 0.0136], ["N", 0.5002, 0.3326, 0.012], ["N", 0.6594, 0.6634, 0.0128], ["N", 0.8373, 0.0016, 0.0145], ["N", 0.6675, 0.166, 0.0151], ["N", 0.8318, 0.4992, 0.0148], ["N", 0.9982, 0.8306, 0.0127], ["N", 0.0022, 0.3357, 0.0144], ["Ga", 0.1672, 0.6662, 0.0551], ["Ga", 0.3336, 0.0001, 0.0551], ["Ga", 0.1666, 0.1663, 0.0543], ["Ga", 0.3347, 0.4991, 0.0535], ["Ga", 0.5002, 0.833, 0.0545], ["Ga", 0.5001, 0.3345, 0.0539], ["Ga", 0.6645, 0.6656, 0.0538], ["Ga", 0.8338, 0.9997, 0.055], ["Ga", 0.6666, 0.1666, 0.0554], ["Ga", 0.8333, 0.5, 0.0552], ["Ga", 0.9994, 0.833, 0.0544], ["Ga", 0.0008, 0.334, 0.0551], ["N", 0.0, 0.5, 0.0682], ["N", 0.1667, 0.8333, 0.0682], ["N", 0.0, 0.0, 0.0682], ["N", 0.1667, 0.3333, 0.0682], ["N", 0.3333, 0.6667, 0.0682], ["N", 0.3333, 0.1667, 0.0682], ["N", 0.5, 0.5, 0.0682], ["N", 0.6667, 0.8333, 0.0682], ["N", 0.5, 0.0, 0.0682], ["N", 0.6667, 0.3333, 0.0682], ["N", 0.8333, 0.6667, 0.0682], ["N", 0.8333, 0.1667, 0.0682], ["Ga", 0.0, 0.5, 0.1094], ["Ga", 0.1667, 0.8333, 0.1094], ["Ga", 0.0, 0.0, 0.1094], ["Ga", 0.1667, 0.3333, 0.1094], ["Ga", 0.3333, 0.6667, 0.1094], ["Ga", 0.3333, 0.1667, 0.1094], ["Ga", 0.5, 0.5, 0.1094], ["Ga", 0.6667, 0.8333, 0.1094], ["Ga", 0.5, 0.0, 0.1094], ["Ga", 0.6667, 0.3333, 0.1094], ["Ga", 0.8333, 0.6667, 0.1094], ["Ga", 0.8333, 0.1667, 0.1094], ["N", 0.1667, 0.6667, 0.1229], ["N", 0.3333, 1.0, 0.1229], ["N", 0.1667, 0.1667, 0.1229], ["N", 0.3333, 0.5, 0.1229], ["N", 0.5, 0.8333, 0.1229], ["N", 0.5, 0.3333, 0.1229], ["N", 0.6667, 0.6667, 0.1229], ["N", 0.8333, 1.0, 0.1229], ["N", 0.6667, 0.1667, 0.1229], ["N", 0.8333, 0.5, 0.1229], ["N", 0.0, 0.8333, 0.1229], ["N", 1.0, 0.3333, 0.1229], ["Ga", 0.1667, 0.6667, 0.1641], ["Ga", 0.3333, 1.0, 0.1641], ["Ga", 0.1667, 0.1667, 0.1641], ["Ga", 0.3333, 0.5, 0.1641], ["Ga", 0.5, 0.8333, 0.1641], ["Ga", 0.5, 0.3333, 0.1641], ["Ga", 0.6667, 0.6667, 0.1641], ["Ga", 0.8333, 1.0, 0.1641], ["Ga", 0.6667, 0.1667, 0.1641], ["Ga", 0.8333, 0.5, 0.1641], ["Ga", 0.0, 0.8333, 0.1641], ["Ga", 1.0, 0.3333, 0.1641], ["N", 0.0, 0.5, 0.1776], ["N", 0.1667, 0.8333, 0.1776], ["N", 0.0, 0.0, 0.1776], ["N", 0.1667, 0.3333, 0.1776], ["N", 0.3333, 0.6667, 0.1776], ["N", 0.3333, 0.1667, 0.1776], ["N", 0.5, 0.5, 0.1776], ["N", 0.6667, 0.8333, 0.1776], ["N", 0.5, 0.0, 0.1776], ["N", 0.6667, 0.3333, 0.1776], ["N", 0.8333, 0.6667, 0.1776], ["N", 0.8333, 0.1667, 0.1776], ["Ga", 0.0, 0.5, 0.2188], ["Ga", 0.1667, 0.8333, 0.2188], ["Ga", 0.0, 0.0, 0.2188], ["Ga", 0.1667, 0.3333, 0.2188], ["Ga", 0.3333, 0.6667, 0.2188], ["Ga", 0.3333, 0.1667, 0.2188], ["Ga", 0.5, 0.5, 0.2188], ["Ga", 0.6667, 0.8333, 0.2188], ["Ga", 0.5, 0.0, 0.2188], ["Ga", 0.6667, 0.3333, 0.2188], ["Ga", 0.8333, 0.6667, 0.2188], ["Ga", 0.8333, 0.1667, 0.2188], ["N", 0.1667, 0.6667, 0.2323], ["N", 0.3333, 1.0, 0.2323], ["N", 0.1667, 0.1667, 0.2323], ["N", 0.3333, 0.5, 0.2323], ["N", 0.5, 0.8333, 0.2323], ["N", 0.5, 0.3333, 0.2323], ["N", 0.6667, 0.6667, 0.2323], ["N", 0.8333, 1.0, 0.2323], ["N", 0.6667, 0.1667, 0.2323], ["N", 0.8333, 0.5, 0.2323], ["N", 0.0, 0.8333, 0.2323], ["N", 1.0, 0.3333, 0.2323], ["H", 0.3333, 1.0, 0.2538], ["H", 0.1667, 0.1667, 0.2538], ["H", 0.3333, 0.5, 0.2538], ["H", 0.5, 0.8333, 0.2538], ["H", 0.6667, 0.6667, 0.2538], ["H", 0.6667, 0.1667, 0.2538], ["H", 0.8333, 0.5, 0.2538], ["H", 0.0, 0.8333, 0.2538], ["H", 1.0, 0.3333, 0.2538], ["O", 0.3809, 0.4909, 0.6819], ["Al", 0.3217, 0.8187, 0.7511], ["Al", 0.0738, 0.5426, 0.7405], ["Al", 0.5778, 0.9246, 0.8598], ["N", 0.7612, 0.8632, 0.7305], ["O", 0.4705, 0.2413, 0.9053], ["N", 0.9209, 0.085, 0.9191], ["O", 0.799, 0.0138, 0.675], ["Al", 0.5593, 0.9054, 0.7956], ["Al", 0.5385, 0.6954, 0.6507], ["O", 0.0192, 0.5167, 0.6279], ["N", 0.9947, 0.5128, 0.9605], ["N", 0.0021, 0.8728, 0.69], ["O", 0.2762, 0.7738, 0.6188], ["Sn", 0.8439, 0.1652, 0.8936], ["Al", 0.2804, 0.4432, 0.65], ["N", 0.9247, 0.5999, 0.8083], ["O", 0.1524, 0.4529, 0.7241], ["N", 0.4754, 0.4677, 0.9515], ["Sn", 0.5654, 0.7294, 0.741], ["N", 0.6609, 0.6429, 0.6696], ["O", 0.1873, 0.6606, 0.9112], ["Sn", 0.807, 0.8397, 0.689], ["O", 0.7414, 0.0259, 0.8007], ["Al", 0.0348, 0.5204, 0.7934], ["Sn", 0.4276, 0.1321, 0.7067], ["Al", 0.2012, 0.9002, 0.8869], ["N", 0.8318, 0.827, 0.7962], ["O", 0.697, 0.869, 0.9628], ["Al", 0.3432, 0.9844, 0.9486], ["N", 0.7216, 0.8875, 0.8545], ["N", 0.7861, 0.5349, 0.9126], ["Al", 0.9235, 0.1706, 0.7913], ["O", 0.0032, 0.004, 0.9602], ["Al", 0.4226, 0.8457, 0.6937], ["O", 0.0026, 0.3458, 0.806], ["Al", 0.0283, 0.6579, 0.843], ["N", 0.4678, 0.9558, 0.7711], ["O", 0.2844, 0.042, 0.6748], ["O", 0.2036, 0.8261, 0.9629], ["N", 0.1438, 0.3261, 0.9589], ["Al", 0.6509, 0.6715, 0.7984], ["O", 0.8616, 0.5193, 0.6681], ["N", 0.7677, 0.775, 0.9143], ["Sn", 0.7438, 0.1099, 0.7153], ["N", 0.4985, 0.2398, 0.7451], ["Al", 0.8984, 0.7333, 0.9009], ["Al", 0.0695, 0.815, 0.7199], ["O", 0.967, 0.1019, 0.7634], ["O", 0.1637, 0.9048, 0.6307], ["O", 0.7904, 0.6249, 0.9635], ["Al", 0.8318, 0.9196, 0.9393], ["O", 0.5911, 0.5496, 0.8257], ["O", 0.3022, 0.6309, 0.9609], ["O", 0.4933, 0.3176, 0.6807], ["N", 0.5091, 0.025, 0.9624], ["Al", 0.6538, 0.9867, 0.6507], ["Al", 0.296, 0.7306, 0.8398], ["Al", 0.5287, 0.1417, 0.7731], ["O", 0.9376, 0.4379, 0.7621], ["O", 0.547, 0.0737, 0.8628], ["O", 0.2534, 0.8973, 0.7275], ["N", 0.6938, 0.5562, 0.7746], ["Al", 0.0874, 0.1579, 0.9375], ["Al", 0.0526, 0.3701, 0.6934], ["O", 0.3636, 0.6166, 0.6343], ["Al", 0.8306, 0.9515, 0.8238], ["Al", 0.8499, 0.383, 0.6433], ["Al", 0.3308, 0.5345, 0.7146], ["Al", 0.8508, 0.4894, 0.7039], ["Al", 0.1993, 0.6466, 0.6469], ["O", 0.4463, 0.4354, 0.6308], ["O", 0.1622, 0.5025, 0.6693], ["N", 0.8311, 0.1953, 0.6354], ["Al", 0.4067, 0.284, 0.9367], ["O", 0.2447, 0.2306, 0.9168], ["O", 0.6986, 0.4884, 0.715], ["N", 0.5428, 0.0406, 0.6959], ["N", 0.6745, 0.3886, 0.854], ["O", 0.2815, 0.7978, 0.6703], ["O", 0.0607, 0.2296, 0.6817], ["Al", 0.3111, 0.4816, 0.9464], ["O", 0.2964, 0.5147, 0.9107], ["O", 0.2413, 0.0497, 0.869], ["O", 0.8574, 0.7123, 0.6261], ["N", 0.3913, 0.7274, 0.725], ["O", 0.4667, 0.85, 0.8288], ["N", 0.6287, 0.2355, 0.8043], ["Al", 0.6431, 0.5852, 0.9229], ["Al", 0.5581, 0.4658, 0.8587], ["Al", 0.3622, 0.7052, 0.901], ["O", 0.1448, 0.3113, 0.6295], ["O", 0.513, 0.001, 0.6332], ["O", 0.1536, 0.617, 0.821], ["Al", 0.3123, 0.2051, 0.8841], ["O", 0.6765, 0.1663, 0.9139], ["O", 0.0117, 0.0309, 0.636], ["Al", 0.4997, 0.3112, 0.643], ["O", 0.1964, 0.793, 0.8581], ["Sn", 0.711, 0.4456, 0.8091], ["N", 0.5445, 0.5725, 0.8869], ["O", 0.5427, 0.82, 0.6742], ["Al", 0.6515, 0.7727, 0.8859], ["O", 0.6536, 0.844, 0.6288], ["O", 0.9002, 0.6813, 0.8649], ["O", 0.0108, 0.6278, 0.7179], ["O", 0.3107, 0.6244, 0.8661], ["O", 0.5469, 0.7397, 0.7839], ["O", 0.3698, 0.3469, 0.8611], ["O", 0.1801, 0.6642, 0.7661], ["O", 0.3514, 0.9653, 0.9115], ["N", 0.6854, 0.3895, 0.6306], ["Al", 0.1618, 0.6621, 0.9479], ["Al", 0.8946, 0.9238, 0.7601], ["Al", 0.6697, 0.1673, 0.951], ["N", 0.532, 0.8446, 0.8949], ["Al", 0.5887, 0.4383, 0.7456], ["O", 0.9863, 0.5137, 0.8674], ["Al", 0.8247, 0.5013, 0.948], ["O", 0.9816, 0.1226, 0.8241], ["O", 0.8362, 0.2044, 0.9641], ["O", 0.9774, 0.3633, 0.9127], ["Al", 0.3363, 0.4768, 0.8757], ["Al", 0.8225, 0.4968, 0.8772], ["O", 0.9827, 0.8205, 0.7528], ["N", 0.8312, 0.2262, 0.8553], ["Al", 0.0067, 0.2814, 0.8405], ["O", 0.067, 0.8412, 0.9108], ["Al", 0.1045, 0.9662, 0.6587], ["Al", 0.7649, 0.5765, 0.648], ["Al", 0.9815, 0.1681, 0.6492], ["Al", 0.9908, 0.3473, 0.9493], ["Al", 0.1034, 0.4902, 0.8889], ["Al", 0.6694, 0.2214, 0.8424], ["O", 0.1367, 0.3702, 0.8671], ["O", 0.6856, 0.3336, 0.9612], ["O", 0.3318, 0.1392, 0.9603], ["O", 0.8826, 0.3447, 0.6998], ["Al", 0.3344, 0.9543, 0.6456], ["N", 0.4824, 0.52, 0.7309], ["Al", 0.889, 0.7025, 0.7815], ["Al", 0.511, 0.1037, 0.8975], ["Al", 0.5462, 0.492, 0.694], ["O", 0.389, 0.1524, 0.627]]}, "structure_after_r2scan": {"lattice_angstrom": [[9.567, 5.524, 0.0], [-9.567, 5.524, 0.0], [0.0, 0.0, 47.474]], "sites_fractional": [["Ga", 0.0046, 0.5042, 0.5885], ["Ga", 0.1695, 0.8293, 0.5934], ["Ga", 0.0052, 0.0005, 0.5943], ["Ga", 0.1648, 0.3322, 0.5903], ["Ga", 0.3307, 0.6796, 0.5898], ["Ga", 0.3377, 0.1605, 0.5903], ["Ga", 0.4899, 0.4919, 0.5912], ["Ga", 0.6705, 0.8353, 0.5892], ["Ga", 0.504, 0.0025, 0.5919], ["Ga", 0.6681, 0.343, 0.5906], ["Ga", 0.8397, 0.6722, 0.5901], ["Ga", 0.8337, 0.1734, 0.593], ["N", 0.1609, 0.6647, 0.5739], ["N", 0.3356, 0.9946, 0.5773], ["N", 0.1705, 0.1661, 0.5789], ["N", 0.3301, 0.5047, 0.5785], ["N", 0.5049, 0.8378, 0.5771], ["N", 0.4979, 0.3333, 0.5766], ["N", 0.662, 0.662, 0.5787], ["N", 0.84, 0.0059, 0.5793], ["N", 0.6676, 0.1719, 0.5785], ["N", 0.8362, 0.5038, 0.5764], ["N", 0.0063, 0.8402, 0.5779], ["N", 0.9994, 0.332, 0.5772], ["Ga", 0.1656, 0.6669, 0.5348], ["Ga", 0.3332, 0.998, 0.5366], ["Ga", 0.1668, 0.1656, 0.537], ["Ga", 0.3328, 0.5009, 0.5367], ["Ga", 0.5002, 0.8343, 0.5361], ["Ga", 0.4999, 0.3332, 0.536], ["Ga", 0.6658, 0.6653, 0.5367], ["Ga", 0.8358, 0.002, 0.5372], ["Ga", 0.6667, 0.1671, 0.537], ["Ga", 0.834, 0.5006, 0.5359], ["Ga", 0.0022, 0.8351, 0.537], ["Ga", 0.9995, 0.3331, 0.5362], ["N", 0.0, 0.5, 0.5228], ["N", 0.1667, 0.8333, 0.5228], ["N", 0.0, 0.0, 0.5228], ["N", 0.1667, 0.3333, 0.5228], ["N", 0.3333, 0.6667, 0.5228], ["N", 0.3333, 0.1667, 0.5228], ["N", 0.5, 0.5, 0.5228], ["N", 0.6667, 0.8333, 0.5228], ["N", 0.5, 0.0, 0.5228], ["N", 0.6667, 0.3333, 0.5228], ["N", 0.8333, 0.6667, 0.5228], ["N", 0.8333, 0.1667, 0.5228], ["Ga", 0.0, 0.5, 0.4816], ["Ga", 0.1667, 0.8333, 0.4816], ["Ga", 0.0, 0.0, 0.4816], ["Ga", 0.1667, 0.3333, 0.4816], ["Ga", 0.3333, 0.6667, 0.4816], ["Ga", 0.3333, 0.1667, 0.4816], ["Ga", 0.5, 0.5, 0.4816], ["Ga", 0.6667, 0.8333, 0.4816], ["Ga", 0.5, 0.0, 0.4816], ["Ga", 0.6667, 0.3333, 0.4816], ["Ga", 0.8333, 0.6667, 0.4816], ["Ga", 0.8333, 0.1667, 0.4816], ["N", 0.1667, 0.6667, 0.4681], ["N", 0.3333, 1.0, 0.4681], ["N", 0.1667, 0.1667, 0.4681], ["N", 0.3333, 0.5, 0.4681], ["N", 0.5, 0.8333, 0.4681], ["N", 0.5, 0.3333, 0.4681], ["N", 0.6667, 0.6667, 0.4681], ["N", 0.8333, 1.0, 0.4681], ["N", 0.6667, 0.1667, 0.4681], ["N", 0.8333, 0.5, 0.4681], ["N", 0.0, 0.8333, 0.4681], ["N", 1.0, 0.3333, 0.4681], ["Ga", 0.1667, 0.6667, 0.4269], ["Ga", 0.3333, 1.0, 0.4269], ["Ga", 0.1667, 0.1667, 0.4269], ["Ga", 0.3333, 0.5, 0.4269], ["Ga", 0.5, 0.8333, 0.4269], ["Ga", 0.5, 0.3333, 0.4269], ["Ga", 0.6667, 0.6667, 0.4269], ["Ga", 0.8333, 1.0, 0.4269], ["Ga", 0.6667, 0.1667, 0.4269], ["Ga", 0.8333, 0.5, 0.4269], ["Ga", 0.0, 0.8333, 0.4269], ["Ga", 1.0, 0.3333, 0.4269], ["N", 0.0, 0.5, 0.4134], ["N", 0.1667, 0.8333, 0.4134], ["N", 0.0, 0.0, 0.4134], ["N", 0.1667, 0.3333, 0.4134], ["N", 0.3333, 0.6667, 0.4134], ["N", 0.3333, 0.1667, 0.4134], ["N", 0.5, 0.5, 0.4134], ["N", 0.6667, 0.8333, 0.4134], ["N", 0.5, 0.0, 0.4134], ["N", 0.6667, 0.3333, 0.4134], ["N", 0.8333, 0.6667, 0.4134], ["N", 0.8333, 0.1667, 0.4134], ["Ga", 0.0, 0.5, 0.3722], ["Ga", 0.1667, 0.8333, 0.3722], ["Ga", 0.0, 0.0, 0.3722], ["Ga", 0.1667, 0.3333, 0.3722], ["Ga", 0.3333, 0.6667, 0.3722], ["Ga", 0.3333, 0.1667, 0.3722], ["Ga", 0.5, 0.5, 0.3722], ["Ga", 0.6667, 0.8333, 0.3722], ["Ga", 0.5, 0.0, 0.3722], ["Ga", 0.6667, 0.3333, 0.3722], ["Ga", 0.8333, 0.6667, 0.3722], ["Ga", 0.8333, 0.1667, 0.3722], ["N", 0.1667, 0.6667, 0.3587], ["N", 0.3333, 1.0, 0.3587], ["N", 0.1667, 0.1667, 0.3587], ["N", 0.3333, 0.5, 0.3587], ["N", 0.5, 0.8333, 0.3587], ["N", 0.5, 0.3333, 0.3587], ["N", 0.6667, 0.6667, 0.3587], ["N", 0.8333, 1.0, 0.3587], ["N", 0.6667, 0.1667, 0.3587], ["N", 0.8333, 0.5, 0.3587], ["N", 0.0, 0.8333, 0.3587], ["N", 1.0, 0.3333, 0.3587], ["H", 0.3333, 1.0, 0.3372], ["H", 0.1667, 0.1667, 0.3372], ["H", 0.3333, 0.5, 0.3372], ["H", 0.5, 0.8333, 0.3372], ["H", 0.6667, 0.6667, 0.3372], ["H", 0.6667, 0.1667, 0.3372], ["H", 0.8333, 0.5, 0.3372], ["H", 0.0, 0.8333, 0.3372], ["H", 1.0, 0.3333, 0.3372], ["Ga", 0.9973, 0.503, 0.0013], ["Ga", 0.167, 0.8318, 0.0021], ["Ga", 0.9994, 0.9992, 0.9993], ["Ga", 0.1624, 0.3297, 0.9994], ["Ga", 0.3338, 0.6648, 0.0006], ["Ga", 0.3335, 0.163, 0.0006], ["Ga", 0.5038, 0.4982, 0.9947], ["Ga", 0.6684, 0.8371, 0.9992], ["Ga", 0.5006, 0.9989, 0.0002], ["Ga", 0.6681, 0.3329, 0.0014], ["Ga", 0.8266, 0.665, 0.0007], ["Ga", 0.8341, 0.1673, 0.0027], ["N", 0.1677, 0.6657, 0.0143], ["N", 0.3317, 0.9987, 0.0145], ["N", 0.1674, 0.1655, 0.0129], ["N", 0.3356, 0.4963, 0.0116], ["N", 0.4985, 0.8311, 0.0134], ["N", 0.4997, 0.3333, 0.012], ["N", 0.6593, 0.6646, 0.0128], ["N", 0.8372, 0.0026, 0.0143], ["N", 0.6671, 0.1667, 0.0149], ["N", 0.8313, 0.5001, 0.0149], ["N", 0.9984, 0.8318, 0.0128], ["N", 0.0014, 0.3366, 0.0143], ["Ga", 0.1671, 0.6664, 0.0552], ["Ga", 0.3337, 0.0002, 0.0551], ["Ga", 0.1664, 0.1664, 0.0543], ["Ga", 0.3346, 0.4993, 0.0536], ["Ga", 0.5002, 0.8331, 0.0544], ["Ga", 0.5, 0.3345, 0.054], ["Ga", 0.6643, 0.6658, 0.0539], ["Ga", 0.8338, 0.9999, 0.0549], ["Ga", 0.6665, 0.1667, 0.0553], ["Ga", 0.8332, 0.5001, 0.0553], ["Ga", 0.9994, 0.8332, 0.0544], ["Ga", 0.0006, 0.3341, 0.055], ["N", 0.0, 0.5, 0.0682], ["N", 0.1667, 0.8333, 0.0682], ["N", 0.0, 0.0, 0.0682], ["N", 0.1667, 0.3333, 0.0682], ["N", 0.3333, 0.6667, 0.0682], ["N", 0.3333, 0.1667, 0.0682], ["N", 0.5, 0.5, 0.0682], ["N", 0.6667, 0.8333, 0.0682], ["N", 0.5, 0.0, 0.0682], ["N", 0.6667, 0.3333, 0.0682], ["N", 0.8333, 0.6667, 0.0682], ["N", 0.8333, 0.1667, 0.0682], ["Ga", 0.0, 0.5, 0.1094], ["Ga", 0.1667, 0.8333, 0.1094], ["Ga", 0.0, 0.0, 0.1094], ["Ga", 0.1667, 0.3333, 0.1094], ["Ga", 0.3333, 0.6667, 0.1094], ["Ga", 0.3333, 0.1667, 0.1094], ["Ga", 0.5, 0.5, 0.1094], ["Ga", 0.6667, 0.8333, 0.1094], ["Ga", 0.5, 0.0, 0.1094], ["Ga", 0.6667, 0.3333, 0.1094], ["Ga", 0.8333, 0.6667, 0.1094], ["Ga", 0.8333, 0.1667, 0.1094], ["N", 0.1667, 0.6667, 0.1229], ["N", 0.3333, 1.0, 0.1229], ["N", 0.1667, 0.1667, 0.1229], ["N", 0.3333, 0.5, 0.1229], ["N", 0.5, 0.8333, 0.1229], ["N", 0.5, 0.3333, 0.1229], ["N", 0.6667, 0.6667, 0.1229], ["N", 0.8333, 1.0, 0.1229], ["N", 0.6667, 0.1667, 0.1229], ["N", 0.8333, 0.5, 0.1229], ["N", 0.0, 0.8333, 0.1229], ["N", 1.0, 0.3333, 0.1229], ["Ga", 0.1667, 0.6667, 0.1641], ["Ga", 0.3333, 1.0, 0.1641], ["Ga", 0.1667, 0.1667, 0.1641], ["Ga", 0.3333, 0.5, 0.1641], ["Ga", 0.5, 0.8333, 0.1641], ["Ga", 0.5, 0.3333, 0.1641], ["Ga", 0.6667, 0.6667, 0.1641], ["Ga", 0.8333, 1.0, 0.1641], ["Ga", 0.6667, 0.1667, 0.1641], ["Ga", 0.8333, 0.5, 0.1641], ["Ga", 0.0, 0.8333, 0.1641], ["Ga", 1.0, 0.3333, 0.1641], ["N", 0.0, 0.5, 0.1776], ["N", 0.1667, 0.8333, 0.1776], ["N", 0.0, 0.0, 0.1776], ["N", 0.1667, 0.3333, 0.1776], ["N", 0.3333, 0.6667, 0.1776], ["N", 0.3333, 0.1667, 0.1776], ["N", 0.5, 0.5, 0.1776], ["N", 0.6667, 0.8333, 0.1776], ["N", 0.5, 0.0, 0.1776], ["N", 0.6667, 0.3333, 0.1776], ["N", 0.8333, 0.6667, 0.1776], ["N", 0.8333, 0.1667, 0.1776], ["Ga", 0.0, 0.5, 0.2188], ["Ga", 0.1667, 0.8333, 0.2188], ["Ga", 0.0, 0.0, 0.2188], ["Ga", 0.1667, 0.3333, 0.2188], ["Ga", 0.3333, 0.6667, 0.2188], ["Ga", 0.3333, 0.1667, 0.2188], ["Ga", 0.5, 0.5, 0.2188], ["Ga", 0.6667, 0.8333, 0.2188], ["Ga", 0.5, 0.0, 0.2188], ["Ga", 0.6667, 0.3333, 0.2188], ["Ga", 0.8333, 0.6667, 0.2188], ["Ga", 0.8333, 0.1667, 0.2188], ["N", 0.1667, 0.6667, 0.2323], ["N", 0.3333, 1.0, 0.2323], ["N", 0.1667, 0.1667, 0.2323], ["N", 0.3333, 0.5, 0.2323], ["N", 0.5, 0.8333, 0.2323], ["N", 0.5, 0.3333, 0.2323], ["N", 0.6667, 0.6667, 0.2323], ["N", 0.8333, 1.0, 0.2323], ["N", 0.6667, 0.1667, 0.2323], ["N", 0.8333, 0.5, 0.2323], ["N", 0.0, 0.8333, 0.2323], ["N", 1.0, 0.3333, 0.2323], ["H", 0.3333, 1.0, 0.2538], ["H", 0.1667, 0.1667, 0.2538], ["H", 0.3333, 0.5, 0.2538], ["H", 0.5, 0.8333, 0.2538], ["H", 0.6667, 0.6667, 0.2538], ["H", 0.6667, 0.1667, 0.2538], ["H", 0.8333, 0.5, 0.2538], ["H", 0.0, 0.8333, 0.2538], ["H", 1.0, 0.3333, 0.2538], ["O", 0.3723, 0.4729, 0.6835], ["Al", 0.3207, 0.8269, 0.7506], ["Al", 0.0776, 0.549, 0.7409], ["Al", 0.5738, 0.928, 0.8596], ["N", 0.7556, 0.8924, 0.7286], ["O", 0.4668, 0.2426, 0.9049], ["N", 0.9211, 0.0837, 0.9181], ["O", 0.802, 0.0182, 0.6752], ["Al", 0.5521, 0.9094, 0.7959], ["Al", 0.549, 0.7059, 0.6501], ["O", 0.0188, 0.5124, 0.6279], ["N", 0.9932, 0.5146, 0.9605], ["N", 0.0003, 0.8734, 0.6896], ["O", 0.2791, 0.7697, 0.6185], ["Sn", 0.8432, 0.1695, 0.8943], ["Al", 0.2943, 0.4431, 0.6495], ["N", 0.9226, 0.6085, 0.8081], ["O", 0.154, 0.4556, 0.7251], ["N", 0.4738, 0.4687, 0.9512], ["Sn", 0.5626, 0.737, 0.7416], ["N", 0.6599, 0.6402, 0.6696], ["O", 0.1841, 0.6615, 0.9112], ["Sn", 0.8047, 0.8373, 0.6882], ["O", 0.7335, 0.0301, 0.8009], ["Al", 0.0285, 0.5259, 0.7938], ["Sn", 0.4246, 0.1337, 0.7082], ["Al", 0.1964, 0.9029, 0.887], ["N", 0.828, 0.8364, 0.7952], ["O", 0.6949, 0.8698, 0.9626], ["Al", 0.3405, 0.9854, 0.9484], ["N", 0.7158, 0.8879, 0.8538], ["N", 0.7826, 0.5354, 0.9125], ["Al", 0.9097, 0.1778, 0.7914], ["O", 0.0009, 0.0055, 0.9602], ["Al", 0.4337, 0.8505, 0.6931], ["O", 0.9912, 0.3509, 0.8064], ["Al", 0.0254, 0.6625, 0.8432], ["N", 0.4673, 0.9629, 0.7705], ["O", 0.2877, 0.0441, 0.6753], ["O", 0.2028, 0.8277, 0.9628], ["N", 0.1416, 0.3269, 0.9588], ["Al", 0.6472, 0.6772, 0.799], ["O", 0.8538, 0.4981, 0.6698], ["N", 0.7634, 0.7754, 0.9141], ["Sn", 0.752, 0.0951, 0.7113], ["N", 0.4925, 0.2444, 0.7458], ["Al", 0.8948, 0.7342, 0.9013], ["Al", 0.0647, 0.8156, 0.7199], ["O", 0.9457, 0.1135, 0.7611], ["O", 0.1661, 0.9027, 0.6311], ["O", 0.7926, 0.6287, 0.9636], ["Al", 0.8303, 0.9206, 0.9391], ["O", 0.5894, 0.5548, 0.826], ["O", 0.2997, 0.6315, 0.9608], ["O", 0.4982, 0.3165, 0.6809], ["N", 0.5073, 0.0255, 0.9619], ["Al", 0.6699, 0.9986, 0.6473], ["Al", 0.2912, 0.7321, 0.8403], ["Al", 0.5244, 0.1477, 0.7738], ["O", 0.9376, 0.4451, 0.7617], ["O", 0.5429, 0.0768, 0.8626], ["O", 0.2488, 0.9058, 0.7279], ["N", 0.6914, 0.5644, 0.775], ["Al", 0.0847, 0.1586, 0.9375], ["Al", 0.0561, 0.3713, 0.6943], ["O", 0.3727, 0.6194, 0.6368], ["Al", 0.8262, 0.9576, 0.8235], ["Al", 0.8496, 0.3787, 0.6419], ["Al", 0.331, 0.5382, 0.7143], ["Al", 0.8456, 0.4787, 0.7061], ["Al", 0.2119, 0.6494, 0.6474], ["O", 0.4429, 0.4281, 0.6309], ["O", 0.1643, 0.5061, 0.6708], ["N", 0.833, 0.1916, 0.6348], ["Al", 0.4036, 0.2847, 0.9366], ["O", 0.242, 0.2322, 0.9167], ["O", 0.6976, 0.4883, 0.716], ["N", 0.5516, 0.0469, 0.6989], ["N", 0.6717, 0.3921, 0.854], ["O", 0.2945, 0.8063, 0.67], ["O", 0.0538, 0.226, 0.6823], ["Al", 0.3092, 0.4827, 0.9463], ["O", 0.2917, 0.5146, 0.9106], ["O", 0.2279, 0.0497, 0.869], ["O", 0.8614, 0.7046, 0.6274], ["N", 0.39, 0.7322, 0.7244], ["O", 0.4607, 0.8527, 0.8288], ["N", 0.6298, 0.2426, 0.8042], ["Al", 0.6383, 0.5848, 0.9225], ["Al", 0.5545, 0.4683, 0.8589], ["Al", 0.3581, 0.7044, 0.9013], ["O", 0.1497, 0.3171, 0.6299], ["O", 0.5191, 0.0024, 0.6331], ["O", 0.1509, 0.622, 0.8206], ["Al", 0.3075, 0.206, 0.884], ["O", 0.674, 0.168, 0.9138], ["O", 0.015, 0.0335, 0.636], ["Al", 0.501, 0.3077, 0.643], ["O", 0.1931, 0.7962, 0.8583], ["Sn", 0.7091, 0.4527, 0.8098], ["N", 0.5386, 0.5739, 0.8868], ["O", 0.556, 0.8271, 0.6746], ["Al", 0.6477, 0.7736, 0.8857], ["O", 0.6648, 0.8507, 0.6282], ["O", 0.8971, 0.6829, 0.865], ["O", 0.0086, 0.627, 0.7175], ["O", 0.3055, 0.6244, 0.8661], ["O", 0.5427, 0.7446, 0.784], ["O", 0.3662, 0.3476, 0.8607], ["O", 0.1807, 0.674, 0.7657], ["O", 0.3481, 0.9683, 0.911], ["N", 0.6856, 0.386, 0.6303], ["Al", 0.16, 0.6639, 0.9479], ["Al", 0.8887, 0.935, 0.7597], ["Al", 0.6684, 0.1696, 0.9511], ["N", 0.5269, 0.8445, 0.8942], ["Al", 0.587, 0.4438, 0.7464], ["O", 0.9833, 0.5148, 0.867], ["Al", 0.8228, 0.504, 0.9481], ["O", 0.9771, 0.1285, 0.8224], ["O", 0.835, 0.2055, 0.9637], ["O", 0.9758, 0.3656, 0.9127], ["Al", 0.3326, 0.4769, 0.8759], ["Al", 0.8201, 0.4993, 0.8773], ["O", 0.9699, 0.8256, 0.7512], ["N", 0.8257, 0.2228, 0.8554], ["Al", 0.0021, 0.2848, 0.8405], ["O", 0.0633, 0.8395, 0.9111], ["Al", 0.1048, 0.9646, 0.6583], ["Al", 0.7666, 0.5682, 0.649], ["Al", 0.9926, 0.1769, 0.648], ["Al", 0.9893, 0.3496, 0.9494], ["Al", 0.101, 0.4927, 0.8888], ["Al", 0.6666, 0.2252, 0.8425], ["O", 0.1319, 0.3704, 0.8669], ["O", 0.6851, 0.3355, 0.9613], ["O", 0.3303, 0.1401, 0.9602], ["O", 0.8764, 0.3238, 0.7042], ["Al", 0.3398, 0.9601, 0.6449], ["N", 0.4875, 0.5315, 0.7308], ["Al", 0.8843, 0.7101, 0.7814], ["Al", 0.5089, 0.1066, 0.8975], ["Al", 0.5441, 0.4898, 0.6942], ["O", 0.3914, 0.148, 0.6271]]}, "definitions": "The barrier for holes is the channel's valence edge less the insulator's, and that for electrons is the insulator's conduction edge less the channel's. By our own rule, the glass's valence edge passes over one filled level for every 20 anions, which in oxides usually puts it 0.2 to 0.7 eV under the highest, and with nitrogen can put it further. Its conduction edge passes over up to as many empty levels that are spread over fewer than ten atoms.", "run_times": ["r²SCAN and HSE06 on the channel's crystal (4 atoms): 11 s on 16 vCPUs (Intel Xeon).", "melt, quench and vibrations of the glass with PET-MAD, 6 runs (122 atoms): 2,709 to 3,276 s each on 4 vCPUs (AMD EPYC).", "r²SCAN relaxation of the glass in the DFT code, with no result: 1,036 s on 16 vCPUs (AMD EPYC).", "r²SCAN relaxation of the glass in the DFT code, 5 runs (122 atoms): 133 to 293 s each on 16 vCPUs (AMD EPYC, Intel Xeon).", "levels of the glass in the DFT code, once with HSE06 and twice with dielectric-dependent PBE0, 5 runs (122 atoms): 139 to 226 s each on 16 vCPUs (AMD EPYC).", "melt and quench of the insulator on the channel with PET-MAD, 10 runs (312 atoms): 953 to 3,172 s each on 16 vCPUs (AMD EPYC, Intel Xeon).", "r²SCAN relaxation of the stack in the DFT code, 10 runs (402 atoms): 308 to 864 s each on 16 vCPUs (AMD EPYC, Intel Xeon)."]}